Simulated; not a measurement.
{"formula": "Ba2MgSi2O7", "space_group": "P-42_1m", "property": "refractive index and optical absorption", "method": {"name": "r²SCAN by independent particles, moved to HSE06's gap, without excitons, local fields, phonons or spin–orbit coupling", "program": "dft", "known_error": "In our tests on 54 crystals with direct gaps over 1.2 eV, it missed the refractive index measured below the gap by 3% on average, while Abbe numbers were about a quarter too high, and absorption near the edge was often only half the measured."}, "notes": ["The onsets share the error of HSE06's gap. In our tests on 19 crystals other than halides to which it gave over 6 eV, HSE06 missed the measured gap, mostly an edge of absorption, by 0.65 eV on average, and was usually too narrow.", "The remaining notes are on the crystal's structure and ground state.", "The gap in r²SCAN is typically 20 to 30% too narrow, by our tests."], "values": {"refractive_index_at_long_wavelengths": 1.66, "electronic_permittivity": 2.76, "refractive_index_at_589_nm": 1.68, "refractive_index_at_589_nm_by_polarisation": {"across c": 1.67, "along c": 1.69}, "birefringence_at_long_wavelengths": 0.018, "birefringence_at_589_nm": 0.019, "abbe_number": 63, "onset_of_direct_absorption_at_1_per_μm_eV": 6.77, "onset_above_band_gap_eV": 0.5, "onset_of_direct_absorption_at_10_per_μm_eV": 7.4, "direct_absorption_at_589_nm_per_μm": 0, "efficiency_of_an_ideal_solar_cell_0.5_μm_thick_by_direct_absorption_percent": 0.0}, "structure": {"cell": {"a": 8.213, "c": 5.424}, "sites": [["Ba", "4e", 0.1647, 0.6647, 0.4899], ["Mg", "2a", 0, 0, 0], ["Si", "4e", 0.3629, 0.8629, 0.0448], ["O", "2c", 0, 0.5, 0.8617], ["O", "4e", 0.3593, 0.8593, 0.7487], ["O", "8f", 0.0778, 0.1944, 0.8226]], "relaxed_in": "r²SCAN", "starting_structure": "a calculated one from the Materials Project"}, "ground_state": {"method": "r²SCAN", "program": "dft", "energy_above_hull_meV_per_atom": 0, "magnetic_order": "none"}, "notes_on_the_results": {"notes": ["Every transition is moved up by 1.06 eV, which makes the least direct gap 6.37 eV, as in HSE06. The band gap in HSE06 is 6.27 eV, and without phonons nothing is absorbed between the two.", "The transition across r²SCAN's least direct gap, at Γ, is weak: its Kane energy 2|p|²/m is 0.17 eV, as a mean over polarisations (0.25 across c and 0.00 along c). That is summed over the 3 transitions within about 0.03 eV of the lowest. The first transition at that point whose mean Kane energy is 1 eV or more lies 0.61 eV higher.", "Direct absorption that is under 1 per μm, but can still matter in a thick piece, begins at the least direct gap of 6.37 eV.", "Some polarisation reaches 1 per μm at 6.73 eV, and at 6.92 eV all of them do, a spread of 0.19 eV. By axis, it is first reached at 6.73 eV across c and 6.92 eV along c.", "Up to 13 eV, the mean ε₂, smoothed, has peaks of 3.3 at 9.6 eV and 3.0 at 10.6 eV."]}, "run_times": {"this_property": ["HSE06 single point with band energies (24 atoms, 16 k-points, bands at 1 k-point): 89 s on 16 vCPUs (Intel Xeon).", "r²SCAN single point with independent-particle optics, 2 runs (24 atoms, 48 k-points): 27 s (1 k-point for the optics, 68 empty bands) and 15 min (97 empty bands) on 4 vCPUs (Intel Xeon).", "Together these used 86 vCPU-minutes."]}}